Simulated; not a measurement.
{"formula": "Sc4TaRu5", "space_group": "P4/mmm", "property": "relaxed structure and formation energy", "method": {"name": "r²SCAN", "program": "dft", "known_error": "On alloys and other crystals with few anions or none in our tests, it missed measured formation enthalpies by 0.05 eV per atom and volumes by 1.5% on average. Its competing phases and elements may have used any of our builds. Put on one zero, their energies agreed within 0.13 meV per atom in nine of ten, but about one magnetic run in fifty ended in another state."}, "notes": ["A learned potential took the relaxation's first steps, and DFT finished it. No distortion of lower symmetry was looked for, except any that an order of spins or orbitals brings, so the crystal may be unstable against one.", "The values with spin–orbit coupling rest on a further run, with no atom moved. All the others leave it out.", "The hull is built from a list of measured and predicted phases of these elements, in the same method. Most of those were relaxed by a learned potential and then loosely by DFT, which in a few left the potential's cell as it was.", "In our tests the cohesive energies of 22 transition metals missed by 0.4 eV per atom on average, and a compound carries its elements' errors in proportion.", "The states at the Fermi level are averaged over about 0.1 eV.", "A label such as Sc1 counts that element's sites, in the structure's order.", "The formation energy is relative to hcp Sc (ferromagnetic in r²SCAN, unlike the real metal; the moments lower that metal by about 40 meV per Sc atom), bcc Ta and hcp Ru.", "Our list of phases has no other structure of this formula, so none was compared."], "structure": {"cell": {"a": 3.175, "c": 16.036}, "sites": [["Sc", "2g", 0, 0, 0.2025], ["Sc", "2g", 0, 0, 0.4005], ["Ta", "1a", 0, 0, 0], ["Ru", "1d", 0.5, 0.5, 0.5], ["Ru", "2h", 0.5, 0.5, 0.0934], ["Ru", "2h", 0.5, 0.5, 0.2979]], "relaxed_in": "r²SCAN", "before_relaxation": {"source": "a calculated one from the Alexandria database", "space_group": "P4/mmm", "cell": {"a": 3.196, "c": 16.082}, "sites": [["Sc", "2g", 0, 0, 0.2033], ["Sc", "2g", 0, 0, 0.4003], ["Ta", "1a", 0, 0, 0], ["Ru", "1d", 0.5, 0.5, 0.5], ["Ru", "2h", 0.5, 0.5, 0.0938], ["Ru", "2h", 0.5, 0.5, 0.298]]}}, "values": {"formation_energy_eV_per_atom": -0.624, "energy_above_hull_meV_per_atom": 18, "cohesive_energy_eV_per_atom": 6.18, "band_gap_eV": 0.0, "states_at_fermi_level_per_eV_per_atom": 0.49, "unenhanced_sommerfeld_coefficient_mJ_per_K2_per_mol_of_atoms": 1.16, "density_g_per_cm3": 8.9, "volume_Å3_per_atom": 16.17, "magnetic_order": "none", "formation_energy_with_spin_orbit_eV_per_atom": -0.624, "band_gap_with_spin_orbit_eV": 0.0, "states_at_fermi_level_with_spin_orbit_per_eV_per_atom": 0.5, "dimensions_of_bonding": 3, "is_polar": false, "nearest_neighbours_Å": {"Ta–Ru": 2.7, "Sc–Ru": 2.72}, "neighbours": {"Sc1": "8 Ru (4 at 2.72 and 4 at 2.85 Å), 5 Sc (1 at 3.17 and 4 at 3.18 Å) and 1 Ta at 3.25 Å", "Sc2": "8 Ru (4 at 2.75 and 4 at 2.78 Å) and 6 Sc (1 at 3.17, 4 at 3.18 and 1 at 3.19 Å)", "Ta": "8 Ru at 2.70 Å, 4 Ta at 3.18 Å and 2 Sc at 3.25 Å", "Ru1": "8 Sc at 2.75 Å and 6 Ru (4 at 3.18 and 2 at 3.24 Å)", "Ru2": "4 Ta at 2.70 Å, 4 Sc at 2.85 Å and 5 Ru (1 at 3.00 and 4 at 3.18 Å)", "Ru3": "8 Sc (4 at 2.72 and 4 at 2.78 Å) and 6 Ru (4 at 3.18, 1 at 3.24 and 1 at 3.28 Å)"}, "lowest_mixture_of_other_formulas": [{"formula": "Sc5TaRu6", "space_group": "Cmmm", "share_of_atoms": 0.6, "formation_energy_eV_per_atom": -0.63, "structure_is_from": "Alexandria"}, {"formula": "Sc3TaRu4", "space_group": "I4/mmm", "share_of_atoms": 0.4, "formation_energy_eV_per_atom": -0.661, "structure_is_from": "Alexandria"}], "energy_above_that_mixture_meV_per_atom": 18}, "notes_on_the_results": {"notes": ["The relaxed crystal is itself among the listed phases, one from Alexandria.", "No lower state came from starting with parallel or opposed spins."]}, "run_times": {"relaxation_and_ground_state": ["The learned potential PET-MAD, first guess at the structure, which DFT may not use (10 atoms): 12 s on 4 vCPUs (AMD EPYC).", "r²SCAN single point, 7 runs (10 atoms): from 10 s (50 k-points, spin-polarised) to 19 s (256 k-points, spin-polarised, light settings) on 4 vCPUs (AMD EPYC), summing to 1.8 min.", "r²SCAN single point, 4 runs (20 atoms, 128 k-points, spin-polarised, light settings): 13 to 19 s each on 16 vCPUs (AMD EPYC), summing to 63 s.", "r²SCAN relaxation (10 atoms, 256 k-points, 6 steps): 9 s on 16 vCPUs (AMD EPYC).", "r²SCAN single point with band energies (10 atoms, 288 k-points, bands at 162 k-points): 9 s on 16 vCPUs (AMD EPYC).", "r²SCAN single point with density of states (10 atoms, 162 k-points, 1,296-point k-mesh for the density of states): 16 s on 4 vCPUs (AMD EPYC).", "r²SCAN+SOC single point with density of states (10 atoms, 162 k-points, 1,296-point k-mesh for the density of states): 29 s on 16 vCPUs (AMD EPYC).", "Together these used 38 vCPU-minutes."]}}